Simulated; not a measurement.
{"material": "amorphous Sc₀.₉Al₀.₁O₁.₅ on monolayer MoS₂", "family": "amorphous insulators on monolayer channels", "design": {"channel": "MoS2", "host": "Sc", "guest": "Al", "share": 0.1, "nitrogen": 0}, "what": "one periodic stack of amorphous Sc₀.₉Al₀.₁O₁.₅ and monolayer MoS₂, with two interfaces", "formula": "Al5Mo12Sc43H8O76S24", "method": "A stack is periodic, with one perfect trigonal prismatic sheet of 12 formula units between the two faces of a film of the insulator. The film was melted and quenched alone by the learned potential PET-MAD, with every mass set to 25 u, and four hydrogens on each face, which extra anions balance (two H₂O in an oxide). Restraints kept it within 21 Å, the anions apart, and each hydrogen on an anion near its face. That potential, with D3's dispersion, laid the sheet on the film and set the stack's height. Then r²SCAN+rVV10 relaxed its atoms for up to about eight steps at Γ, and r²SCAN at one other k-point lined up the sheet and the film's middle by the potentials at their atoms. The insulator's edges are medians over 6 cells of the glass alone, which PET-MAD quenched and r²SCAN relaxed. They are from PBE0 with 1/ε∞ of exact exchange, in one snapshot of PET-MAD's zero-point and 300 K vibrations. The sheet is cut from the 2H crystal, as r²SCAN+rVV10 relaxes that. Its edges are the free sheet's in HSE06, each moved as spin–orbit coupling moves r²SCAN's. The code is our DFT code, but for the crystal, the spin–orbit shifts and the glass's ε∞, which are VASP's.", "check_against_measurements": {"summary": "This method failed its check, against 20 barriers for holes by photoemission on MoS₂ and WS₂ of one or more layers. A change of insulator was 1.31 eV off (root mean square), where 0.5 was allowed and predicting no change gives 1.28. The values were 1.0 eV off, and the worst, one each of TiO₂ and ZnO, 2.5 eV. Three changes of channel on silica were 0.95 eV off, against 0.57. Six conduction edges by internal photoemission were from 0.4 eV too low to 1.4 eV too high. These figures are from before hydrogen was tethered to the anions in the melt. The channel's gap, which the barrier for electrons subtracts, is unchecked, as are the density, the permittivity and the bonds.", "properties": {}}, "caveats": ["The barriers rest on the dipoles of the film's faces, which the potential and the assumed amount of hydrogen set, and the standard errors leave that out. The potential feels no long-range field, and nothing keeps a film unpolarised. So a stack's barriers are for the film's middle, between faces whose own can differ by 2 eV. An insulator that is grown on a sheet may meet it quite differently, and its screening of the sheet's gap isn't included.", "A stack has a gap if r²SCAN gives it over 0.3 eV at its one k-point. The others are averaged in, and the mean is unsound if they are the majority.", "By our own rule, a cell is partly crystallised if its cations' strongest Bragg peak is over half a perfect crystal's. Glassy ones have 0.15 to 0.4 of it, and some lie between.", "The hybrid's gaps of these glasses can miss those of real films by about 2 eV either way. Silica's is 9.9 eV against a measured 8.9 (Afanas'ev and Stesmans, 2000).", "The quick quench leaves defects in some films, such as molecules of water, or silicon with under four anions."], "this_stack": {"electron_barrier_ev": 2.609, "hole_barrier_ev": 1.264, "r2scan_gap_at_one_k_point_ev": 2.118}, "mean_of_all_stacks": {"electron_barrier_ev": 2.825, "hole_barrier_ev": 1.046, "percent_with_a_gap": 100.0}, "partly_crystallised": false, "strongest_bragg_peak_of_the_cations": 0.265, "closest_pair_across_without_hydrogen": {"atoms": "S–O", "angstrom": 3.02}, "hydrogens_on_no_anion": 0, "quench_ps": 14.1, "structure_from_learned_potential": {"lattice_angstrom": [[11.0, 0.0, 0.0], [-5.5, 9.526, 0.0], [0.0, 0.0, 24.052]], "sites_fractional": [["Mo", 0.1615, 0.666, 0.0623], ["S", 0.8286, 0.333, 0.9987], ["S", 0.8284, 0.3329, 0.1282], ["Mo", 0.3297, 0.9986, 0.0619], ["S", 0.994, 0.6643, 0.9975], ["S", 0.9959, 0.6672, 0.1271], ["Mo", 0.1615, 0.1662, 0.0631], ["S", 0.8274, 0.8321, 0.9975], ["S", 0.8294, 0.8332, 0.127], ["Mo", 0.3279, 0.4999, 0.0637], ["S", 0.995, 0.1669, 0.9985], ["S", 0.9942, 0.1658, 0.1278], ["Mo", 0.4942, 0.8323, 0.0624], ["S", 0.1616, 0.4985, 0.9985], ["S", 0.1613, 0.5005, 0.1278], ["Mo", 0.4944, 0.3323, 0.064], ["S", 0.1624, 0.0002, 0.9977], ["S", 0.1623, 0.9968, 0.1251], ["Mo", 0.6614, 0.666, 0.0628], ["S", 0.3277, 0.3339, 0.9998], ["S", 0.3274, 0.3329, 0.1286], ["Mo", 0.8281, 0.9991, 0.0627], ["S", 0.4939, 0.6649, 0.998], ["S", 0.4956, 0.6676, 0.1275], ["Mo", 0.662, 0.1667, 0.0632], ["S", 0.3282, 0.8318, 0.9974], ["S", 0.3283, 0.8324, 0.1269], ["Mo", 0.829, 0.4991, 0.0634], ["S", 0.4963, 0.1676, 0.9985], ["S", 0.4943, 0.1646, 0.1277], ["Mo", 0.9943, 0.8314, 0.0617], ["S", 0.6615, 0.4974, 0.9996], ["S", 0.6623, 0.5007, 0.1284], ["Mo", 0.9947, 0.333, 0.0633], ["S", 0.6613, 0.0008, 0.9984], ["S", 0.6609, 0.9989, 0.1273], ["Sc", 0.6836, 0.0364, 0.809], ["O", 0.611, 0.2705, 0.4575], ["O", 0.689, 0.9118, 0.8734], ["Sc", 0.6992, 0.65, 0.5408], ["Sc", 0.2869, 0.1241, 0.7025], ["O", 0.9886, 0.986, 0.4542], ["Sc", 0.5415, 0.5046, 0.7351], ["Sc", 0.0813, 0.7719, 0.7446], ["O", 0.8569, 0.068, 0.311], ["O", 0.7058, 0.5894, 0.3809], ["Sc", 0.8548, 0.6128, 0.6456], ["O", 0.5222, 0.08, 0.81], ["Sc", 0.0297, 0.6535, 0.5071], ["O", 0.9454, 0.3246, 0.5506], ["O", 0.4317, 0.9414, 0.4844], ["O", 0.1635, 0.8002, 0.445], ["Sc", 0.3555, 0.5226, 0.516], ["O", 0.148, 0.8512, 0.5563], ["O", 0.4213, 0.8973, 0.592], ["O", 0.9708, 0.6333, 0.3747], ["O", 0.391, 0.3623, 0.5579], ["O", 0.3926, 0.2745, 0.2796], ["O", 0.9625, 0.5686, 0.7073], ["O", 0.4442, 0.7145, 0.4732], ["Sc", 0.8102, 0.011, 0.4558], ["O", 0.823, 0.9997, 0.76], ["O", 0.3764, 0.5212, 0.8088], ["O", 0.5067, 0.1998, 0.6867], ["O", 0.7097, 0.4701, 0.5679], ["O", 0.7559, 0.8498, 0.3881], ["O", 0.1506, 0.465, 0.3627], ["Sc", 0.8515, 0.1327, 0.5938], ["O", 0.7933, 0.2368, 0.7701], ["O", 0.7223, 0.0545, 0.5247], ["Sc", 0.5536, 0.857, 0.5355], ["Sc", 0.7372, 0.3112, 0.5368], ["Sc", 0.1752, 0.0911, 0.4121], ["O", 0.966, 0.7939, 0.8102], ["O", 0.741, 0.2224, 0.6187], ["Sc", 0.2995, 0.3135, 0.8236], ["O", 0.0951, 0.1811, 0.8065], ["O", 0.0799, 0.0892, 0.7008], ["Sc", 0.5842, 0.6767, 0.4276], ["O", 0.8922, 0.456, 0.471], ["Sc", 0.9303, 0.9349, 0.6479], ["O", 0.5551, 0.9735, 0.707], ["O", 0.6069, 0.2736, 0.3482], ["Sc", 0.9828, 0.2098, 0.7374], ["Al", 0.6996, 0.9434, 0.3429], ["O", 0.0852, 0.4158, 0.7589], ["Sc", 0.7783, 0.4425, 0.3988], ["Sc", 0.199, 0.2419, 0.6052], ["O", 0.5194, 0.8334, 0.7909], ["O", 0.284, 0.1178, 0.6167], ["O", 0.6429, 0.6031, 0.8851], ["O", 0.5436, 0.5276, 0.482], ["O", 0.931, 0.2163, 0.4336], ["Sc", 0.3836, 0.5519, 0.6361], ["Sc", 0.9675, 0.9672, 0.292], ["O", 0.0088, 0.067, 0.5768], ["Sc", 0.053, 0.4445, 0.6223], ["O", 0.3809, 0.3005, 0.4005], ["Sc", 0.6289, 0.656, 0.3042], ["Sc", 0.5191, 0.0714, 0.4191], ["Sc", 0.2746, 0.5862, 0.7511], ["O", 0.5634, 0.8043, 0.3085], ["O", 0.3579, 0.8, 0.3833], ["Sc", 0.4524, 0.3107, 0.4829], ["Sc", 0.2216, 0.7695, 0.6226], ["O", 0.2112, 0.9911, 0.7697], ["O", 0.4251, 0.561, 0.3736], ["Sc", 0.9181, 0.4445, 0.7733], ["O", 0.708, 0.8178, 0.4978], ["O", 0.1389, 0.2196, 0.3614], ["O", 0.5142, 0.6667, 0.5759], ["O", 0.126, 0.0772, 0.2442], ["Sc", 0.9697, 0.2499, 0.3545], ["O", 0.6653, 0.0299, 0.3966], ["Sc", 0.5522, 0.0763, 0.6392], ["Sc", 0.897, 0.7691, 0.4035], ["O", 0.4195, 0.2944, 0.7661], ["Al", 0.2721, 0.3913, 0.3889], ["Sc", 0.5888, 0.2518, 0.7647], ["O", 0.2568, 0.886, 0.6878], ["O", 0.525, 0.1932, 0.564], ["O", 0.4751, 0.6447, 0.7067], ["O", 0.2149, 0.4387, 0.5818], ["O", 0.3465, 0.0539, 0.3706], ["O", 0.9386, 0.7943, 0.6963], ["O", 0.3519, 0.3639, 0.6676], ["O", 0.8854, 0.7136, 0.4862], ["Sc", 0.7909, 0.6227, 0.8278], ["Sc", 0.0198, 0.9843, 0.7796], ["O", 0.7135, 0.4552, 0.7772], ["Sc", 0.3546, 0.6644, 0.3227], ["O", 0.2768, 0.1124, 0.4875], ["O", 0.671, 0.6875, 0.7792], ["Sc", 0.3884, 0.9166, 0.7613], ["Sc", 0.5131, 0.3379, 0.617], ["Al", 0.0429, 0.5398, 0.3401], ["O", 0.8108, 0.7806, 0.2753], ["O", 0.8668, 0.7737, 0.591], ["O", 0.015, 0.6003, 0.5957], ["Sc", 0.3409, 0.0203, 0.5426], ["O", 0.2258, 0.7231, 0.7795], ["O", 0.0614, 0.9204, 0.3566], ["Sc", 0.0442, 0.389, 0.4789], ["O", 0.437, 0.5627, 0.2628], ["O", 0.1765, 0.6808, 0.3028], ["O", 0.6444, 0.5174, 0.666], ["O", 0.2282, 0.3806, 0.4613], ["O", 0.1877, 0.6042, 0.4956], ["Al", 0.4264, 0.229, 0.3432], ["Sc", 0.0081, 0.9113, 0.528], ["O", 0.2362, 0.6067, 0.6623], ["O", 0.9238, 0.5353, 0.8481], ["O", 0.4136, 0.3228, 0.8871], ["Sc", 0.1928, 0.8308, 0.3616], ["Sc", 0.5552, 0.7022, 0.8385], ["O", 0.8832, 0.3789, 0.3397], ["Al", 0.3111, 0.764, 0.4555], ["Sc", 0.6405, 0.849, 0.7151], ["O", 0.7542, 0.9448, 0.6432], ["O", 0.0046, 0.257, 0.6548], ["H", 0.2985, 0.2117, 0.2644], ["H", 0.3953, 0.4615, 0.2597], ["H", 0.6567, 0.2701, 0.3158], ["H", 0.146, 0.0616, 0.2068], ["H", 0.7383, 0.9317, 0.9082], ["H", 0.4203, 0.2502, 0.9067], ["H", 0.5736, 0.5065, 0.8958], ["H", 0.0075, 0.5907, 0.8696]]}, "structure_after_r2scan": {"lattice_angstrom": [[11.0, 0.0, 0.0], [-5.5, 9.526, 0.0], [0.0, 0.0, 24.052]], "sites_fractional": [["Mo", 0.05, 0.6179, 0.0659], ["S", 0.7164, 0.2845, 0.0014], ["S", 0.7169, 0.2843, 0.1316], ["Mo", 0.2167, 0.9507, 0.0655], ["S", 0.8824, 0.6168, 0.0009], ["S", 0.8838, 0.6181, 0.1312], ["Mo", 0.0501, 0.1182, 0.066], ["S", 0.7159, 0.7844, 0.0014], ["S", 0.7165, 0.7842, 0.1314], ["Mo", 0.2167, 0.4512, 0.0657], ["S", 0.8832, 0.1178, 0.0012], ["S", 0.8838, 0.1179, 0.1314], ["Mo", 0.3834, 0.7847, 0.0657], ["S", 0.0496, 0.4509, 0.001], ["S", 0.0505, 0.4516, 0.131], ["Mo", 0.3829, 0.2844, 0.0666], ["S", 0.0493, 0.9509, 0.0008], ["S", 0.0488, 0.9494, 0.1298], ["Mo", 0.55, 0.618, 0.0664], ["S", 0.2168, 0.2842, 0.001], ["S", 0.2162, 0.2851, 0.1312], ["Mo", 0.7166, 0.9512, 0.0664], ["S", 0.3844, 0.6182, 0.0006], ["S", 0.3825, 0.6179, 0.1306], ["Mo", 0.55, 0.118, 0.0665], ["S", 0.2166, 0.784, 0.0006], ["S", 0.2169, 0.7847, 0.1307], ["Mo", 0.7167, 0.451, 0.0667], ["S", 0.3841, 0.1184, 0.0013], ["S", 0.3823, 0.1166, 0.1312], ["Mo", 0.8822, 0.7834, 0.0658], ["S", 0.55, 0.4509, 0.0026], ["S", 0.5499, 0.4512, 0.1318], ["Mo", 0.8832, 0.2844, 0.0663], ["S", 0.5506, 0.9523, 0.0013], ["S", 0.5495, 0.9506, 0.1313], ["Sc", 0.7111, 0.0438, 0.8059], ["O", 0.6459, 0.2857, 0.4566], ["O", 0.7152, 0.9173, 0.8707], ["Sc", 0.7287, 0.6635, 0.5402], ["Sc", 0.3109, 0.1203, 0.701], ["O", 0.0231, 0.0044, 0.455], ["Sc", 0.5571, 0.5094, 0.7327], ["Sc", 0.1065, 0.7805, 0.7471], ["O", 0.8942, 0.0826, 0.3106], ["O", 0.7408, 0.604, 0.3814], ["Sc", 0.8844, 0.627, 0.6464], ["O", 0.5527, 0.0894, 0.8106], ["Sc", 0.0615, 0.6699, 0.5071], ["O", 0.9764, 0.3404, 0.5495], ["O", 0.4647, 0.9566, 0.4846], ["O", 0.1959, 0.8186, 0.4464], ["Sc", 0.3864, 0.5359, 0.5149], ["O", 0.1769, 0.8682, 0.5574], ["O", 0.4514, 0.9113, 0.5926], ["O", 0.0077, 0.6503, 0.3743], ["O", 0.422, 0.3779, 0.5575], ["O", 0.4297, 0.2804, 0.2773], ["O", 0.9898, 0.5808, 0.7076], ["O", 0.4757, 0.7298, 0.4724], ["Sc", 0.8441, 0.0287, 0.4546], ["O", 0.8498, 0.0017, 0.7554], ["O", 0.4049, 0.5276, 0.8044], ["O", 0.5337, 0.2095, 0.6857], ["O", 0.7378, 0.4842, 0.5666], ["O", 0.7903, 0.8656, 0.3881], ["O", 0.1892, 0.4847, 0.3581], ["Sc", 0.8836, 0.1495, 0.5919], ["O", 0.8302, 0.2409, 0.7693], ["O", 0.7553, 0.0732, 0.5229], ["Sc", 0.5862, 0.8731, 0.5347], ["Sc", 0.769, 0.3269, 0.5354], ["Sc", 0.2087, 0.1096, 0.4118], ["O", 0.9867, 0.8018, 0.8103], ["O", 0.7732, 0.2394, 0.6182], ["Sc", 0.3178, 0.3184, 0.821], ["O", 0.1145, 0.1861, 0.8045], ["O", 0.113, 0.1041, 0.6979], ["Sc", 0.6166, 0.6946, 0.4274], ["O", 0.925, 0.4727, 0.4701], ["Sc", 0.9542, 0.9485, 0.6479], ["O", 0.5873, 0.9917, 0.7095], ["O", 0.643, 0.2905, 0.3475], ["Sc", 0.0106, 0.221, 0.7366], ["Al", 0.736, 0.9596, 0.3423], ["O", 0.1162, 0.4276, 0.7569], ["Sc", 0.8131, 0.4583, 0.3975], ["Sc", 0.2262, 0.2556, 0.6084], ["O", 0.5427, 0.8375, 0.7892], ["O", 0.3164, 0.1345, 0.6153], ["O", 0.6588, 0.5967, 0.8841], ["O", 0.5745, 0.5436, 0.481], ["O", 0.9668, 0.2336, 0.4314], ["Sc", 0.4122, 0.5688, 0.6339], ["Sc", 0.0026, 0.9797, 0.2912], ["O", 0.0378, 0.0806, 0.578], ["Sc", 0.0831, 0.4598, 0.6213], ["O", 0.418, 0.32, 0.3995], ["Sc", 0.6555, 0.6677, 0.3046], ["Sc", 0.5517, 0.0853, 0.4187], ["Sc", 0.3038, 0.599, 0.7494], ["O", 0.5977, 0.8216, 0.3087], ["O", 0.3895, 0.8158, 0.3838], ["Sc", 0.4893, 0.3275, 0.4828], ["Sc", 0.251, 0.7868, 0.6228], ["O", 0.2335, 0.9977, 0.7709], ["O", 0.464, 0.5795, 0.3703], ["Sc", 0.9453, 0.4514, 0.7725], ["O", 0.7403, 0.8347, 0.497], ["O", 0.1773, 0.2391, 0.359], ["O", 0.546, 0.6822, 0.5746], ["O", 0.1636, 0.0827, 0.2418], ["Sc", 0.0068, 0.2676, 0.3521], ["O", 0.6986, 0.0441, 0.396], ["Sc", 0.586, 0.0904, 0.6392], ["Sc", 0.9294, 0.7834, 0.4033], ["O", 0.4442, 0.3003, 0.7658], ["Al", 0.3101, 0.4106, 0.3863], ["Sc", 0.6106, 0.2596, 0.7646], ["O", 0.2886, 0.9041, 0.6888], ["O", 0.5566, 0.2084, 0.5628], ["O", 0.5039, 0.6589, 0.7046], ["O", 0.2436, 0.4514, 0.5808], ["O", 0.3806, 0.0704, 0.3709], ["O", 0.9722, 0.8128, 0.697], ["O", 0.3853, 0.3849, 0.6676], ["O", 0.9156, 0.729, 0.4865], ["Sc", 0.8145, 0.6252, 0.8276], ["Sc", 0.0386, 0.9879, 0.7769], ["O", 0.7469, 0.4558, 0.7797], ["Sc", 0.3876, 0.6849, 0.3215], ["O", 0.3152, 0.131, 0.4854], ["O", 0.6952, 0.6872, 0.7785], ["Sc", 0.4158, 0.926, 0.7631], ["Sc", 0.541, 0.3494, 0.6165], ["Al", 0.0783, 0.558, 0.3375], ["O", 0.8428, 0.7945, 0.278], ["O", 0.8934, 0.7872, 0.5921], ["O", 0.044, 0.6151, 0.5954], ["Sc", 0.3716, 0.0356, 0.5418], ["O", 0.252, 0.7328, 0.7797], ["O", 0.0945, 0.9368, 0.3571], ["Sc", 0.0757, 0.4055, 0.4776], ["O", 0.4685, 0.5881, 0.2584], ["O", 0.2107, 0.7025, 0.3012], ["O", 0.6755, 0.5238, 0.6677], ["O", 0.2616, 0.4008, 0.458], ["O", 0.2194, 0.6206, 0.4956], ["Al", 0.4623, 0.2448, 0.3431], ["Sc", 0.035, 0.9247, 0.5287], ["O", 0.2648, 0.6228, 0.6615], ["O", 0.965, 0.555, 0.8452], ["O", 0.4173, 0.3222, 0.8882], ["Sc", 0.2251, 0.847, 0.3623], ["Sc", 0.5823, 0.7073, 0.8365], ["O", 0.9205, 0.3965, 0.3387], ["Al", 0.3425, 0.7803, 0.4558], ["Sc", 0.6655, 0.8615, 0.7119], ["O", 0.7764, 0.9596, 0.64], ["O", 0.0364, 0.272, 0.6535], ["H", 0.333, 0.2245, 0.2638], ["H", 0.4166, 0.4907, 0.2466], ["H", 0.6895, 0.2875, 0.314], ["H", 0.2033, 0.0503, 0.2138], ["H", 0.7793, 0.9421, 0.9017], ["H", 0.4138, 0.2499, 0.9114], ["H", 0.5839, 0.4996, 0.8916], ["H", 0.054, 0.62, 0.8618]]}, "definitions": "The barrier for holes is the channel's valence edge less the insulator's, and that for electrons is the insulator's conduction edge less the channel's. By our own rule, the glass's valence edge passes over one filled level for every 20 anions, which in oxides usually puts it 0.2 to 0.7 eV under the highest, and with nitrogen can put it further. Its conduction edge passes over up to as many empty levels that are spread over fewer than ten atoms.", "run_times": ["r²SCAN and HSE06 on the channel in our DFT code, 2 runs (3 to 12 atoms): 8 to 30 s each on 16 vCPUs (AMD EPYC, Intel Xeon).", "melt, quench and vibrations of the glass with PET-MAD, 6 runs (105 atoms): 1,690 to 1,758 s each on 4 vCPUs (AMD EPYC).", "r²SCAN relaxation of the glass in our DFT code, 6 runs (105 atoms): 90 to 302 s each on 16 vCPUs (AMD EPYC, Intel Xeon).", "levels of the glass in our DFT code, once with HSE06 and twice with dielectric-dependent PBE0, 6 runs (105 atoms): 228 to 776 s each on 16 vCPUs (AMD EPYC, Intel Xeon).", "melt and quench of the film with PET-MAD, 16 runs (132 atoms): 1,525 to 1,993 s each on 4 vCPUs (AMD EPYC).", "relaxation of the sheet on the film with PET-MAD and D3, 16 runs (168 atoms): 398 to 735 s each on 4 vCPUs (AMD EPYC).", "r²SCAN+rVV10 relaxation of the stack in our DFT code, 16 runs (168 atoms): 62 to 226 s each on 16 vCPUs (AMD EPYC, Intel Xeon)."]}